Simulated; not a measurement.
{"formula": "ZnSn2As3", "space_group": "Cc", "property": "plasma frequency and Fermi velocity", "method": {"name": "r²SCAN+rVV10", "program": "The DFT code and BoltzTraP2 26.3.1", "known_error": "In our tests on 28 metals, its plasma frequencies missed the measured ones by 13% in the median and were mostly too high, most of all in the magnets Fe and FeSn, at 1.7 and 2.6 times the measured."}, "notes": ["BoltzTraP2 interpolated the bands from 504 irreducible k-points. The sums over the Fermi surface are at 300 K, without spin–orbit coupling. The plasma frequency is Drude's, unscreened. All electrons are taken to have one mean free path λ, which isn't calculated. Correlations that make electrons heavier are left out."], "structure": {"cell": {"a": 7.171, "b": 12.522, "c": 7.715, "beta": 111.56}, "sites": [["Zn", "4a", 0, 0.0826, 0], ["Sn", "4a", 0.0064, 0.239, 0.5041], ["Sn", "4a", 0.0154, 0.4182, 0.9906], ["As", "4a", 0.3732, 0.0856, 0.1148], ["As", "4a", 0.4024, 0.2553, 0.6309], ["As", "4a", 0.4078, 0.4317, 0.1578]], "relaxed_in": "r²SCAN+rVV10", "starting_structure": "a calculated one from the Alexandria database"}, "values": {"plasma_frequency_eV": 2.78, "rms_fermi_velocity_1e5_m_per_s": 4.83, "resistivity_times_mean_free_path_1e-16_ohm_m2": 32.2, "lowest_plasma_frequency_eV": 2.34, "highest_plasma_frequency_eV": 3.43, "resistivity_times_mean_free_path_along_best_axis_1e-16_ohm_m2": 22.1, "resistivity_times_mean_free_path_along_worst_axis_1e-16_ohm_m2": 42.3}, "ground_state": {"method": "r²SCAN+rVV10", "program": "dft", "energy_above_hull_meV_per_atom": 111, "magnetic_order": "none"}, "notes_on_the_results": {"notes": ["The plasma frequency is 3.43 eV at 15° from the normal to the ab plane, 2.45 at 15° from a and 2.34 along b, with a root mean square of 2.78. On their own k-mesh, these sums have 0.34 states per eV and atom at the Fermi level.", "The resistivity times λ is 22.1 × 10⁻¹⁶ Ω m² at 19° from the normal to the ab plane, 41.2 at 19° from a and 42.3 along b, with a harmonic mean of 32.2."]}, "run_times": {"this_property": ["r²SCAN+rVV10 single point with band energies, 5 runs (12 atoms, 180 k-points): from 22 s (bands at 77 k-points) to 77 s (bands at 320 k-points) on 16 vCPUs (AMD EPYC), summing to 3.5 min.", "BoltzTraP2, band interpolation and Boltzmann transport, 3 runs (12 atoms, 4 bands): from 3 s (185 irreducible k-points) to 4 s (504 irreducible k-points) on 4 vCPUs (AMD EPYC), summing to 11 s.", "Together these used 57 vCPU-minutes."]}}